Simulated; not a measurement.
{"formula": "GaMoO3", "space_group": "C2/c", "property": "phonon spectrum", "method": {"name": "harmonic phonons by finite displacements in r²SCAN+U", "program": "The DFT code for the forces and phonopy 4.13 for the interpolation, with our own scripts for the force constants and sums", "known_error": "In our tests of r²SCAN on magnetic insulators, mostly with a U, the highest optical frequency at Γ, without any longitudinal shift, was typically 1% from the measured one and at worst 35% (17 crystals), and the entropy, which lacks the spins' part, up to 22% too low (4)."}, "notes": ["The force constants are from frozen waves at 8 distinct wavevectors, on a superlattice that is at least 11 Å across.", "Its magnetic state has less symmetry than its space group, as has any distortion that comes with it, which can split modes, and where it makes two kinds of one named point, the softer is listed.", "The LO–TO splitting is from Born charges and ε∞ found by perturbation theory with PBEsol+U, on the crystal as relaxed in PBEsol+U, with a U of 4.38 eV on Mo, so the longitudinal modes and the highest frequency are less sure than the rest.", "The optical frequencies at Γ are without the shift of the longitudinal modes.", "The sums over the modes are given whether or not the crystal survives to each temperature, and leave out anharmonicity, thermal expansion and the spins' part.", "An instability between the calculated wavevectors could be missed, as could a weak one to a uniform strain.", "The Debye temperature is that of a Debye spectrum with the same mean frequency, and can lie far from the usual one, which rests on the sound waves.", "The dispersion's lines are in the reciprocal axes of the conventional cell, and run from Γ up to the wave that doubles the primitive cell. A point with * is interpolated, which is least sure for the lowest branches, and can make a real mode imaginary. At ζ = 0 the longitudinal modes have their shift for that direction. The moments make some equivalent directions unlike. Each line is only one of those, and its indices don't say which.", "Wavevectors q are in the reciprocal axes of the conventional cell.", "The remaining notes are on the crystal's structure and ground state.", "The gap in r²SCAN+U may be too narrow, but a U on Mo or W can also open a gap in a crystal that is really a metal.", "r²SCAN+U can choose the wrong magnetic order, or give one to a crystal that really has none."], "caution": "The crystal's structure or ground state is in some doubt; see the notes after the results.", "values": {"has_imaginary_modes": false, "highest_frequency_cm-1": 816, "optical_frequencies_at_gamma_cm-1": [96, 96, 114, 122, 127, 151, 155, 161, 169, 177, 183, 188, 191, 192, 209, 209, 219, 226, 249, 263, 278, 279, 290, 290, 310, 313, 323, 341, 343, 379, 394, 403, 406, 417, 424, 426, 427, 450, 450, 471, 480, 482, 524, 529, 561, 616, 618, 622, 628, 682, 718, 725, 740, 756, 779, 793, 798], "highest_longitudinal_frequency_at_gamma_cm-1": 803, "frequencies_at_zone_boundary_cm-1": {"q = (1/2, 1/2, 0)": [52, 70, 73, 80, 103, 125, 130, 143, 144, 149, 161, 163, 179, 189, 191, 201, 205, 217, 227, 231, 242, 255, 258, 269, 270, 278, 291, 296, 308, 310, 334, 345, 383, 390, 407, 409, 416, 423, 431, 440, 442, 465, 479, 491, 505, 525, 534, 558, 620, 623, 638, 652, 686, 724, 737, 756, 779, 793, 797, 802], "q = (0, 0, 1/2)": [63, 70, 93, 94, 111, 114, 118, 125, 145, 153, 164, 166, 173, 174, 180, 189, 198, 205, 208, 212, 222, 222, 270, 272, 287, 289, 309, 311, 316, 319, 332, 334, 394, 396, 404, 407, 412, 417, 431, 434, 450, 452, 476, 478, 524, 525, 578, 581, 615, 621, 622, 625, 696, 698, 724, 724, 789, 789, 797, 797], "q = (1, 0, 0)": [66, 74, 89, 94, 95, 109, 119, 148, 166, 177, 177, 184, 185, 195, 197, 206, 213, 222, 231, 235, 238, 240, 249, 252, 282, 288, 289, 294, 302, 313, 314, 326, 385, 388, 407, 412, 418, 428, 434, 440, 444, 465, 483, 489, 503, 521, 538, 553, 627, 631, 655, 680, 687, 715, 731, 754, 759, 792, 800, 812], "q = (1/2, 1/2, 1/2)": [71, 76, 99, 114, 120, 131, 131, 133, 145, 151, 158, 158, 176, 185, 186, 192, 201, 208, 218, 227, 241, 253, 261, 263, 267, 271, 288, 294, 298, 325, 330, 347, 393, 395, 404, 411, 412, 417, 427, 431, 458, 471, 486, 497, 515, 532, 542, 563, 617, 627, 640, 644, 694, 697, 722, 734, 789, 792, 794, 816], "q = (1, 0, 1/2)": [92, 97, 112, 117, 120, 122, 139, 143, 152, 158, 166, 167, 180, 181, 200, 200, 211, 213, 232, 235, 249, 257, 257, 260, 261, 262, 282, 284, 290, 292, 330, 332, 393, 396, 409, 410, 421, 425, 427, 428, 477, 480, 490, 490, 509, 510, 551, 552, 635, 642, 648, 651, 695, 696, 724, 726, 795, 796, 807, 807]}, "dispersion_cm-1": {"(ζ, 0, 0)": {"ζ = 0": [0, 0, 0, 96, 96, 114, 122, 127, 151, 155, 161, 170, 177, 184, 188, 191, 192, 209, 218, 220, 241, 249, 263, 279, 280, 289, 290, 310, 313, 323, 341, 343, 379, 394, 403, 406, 417, 424, 426, 427, 450, 450, 471, 481, 520, 524, 529, 561, 617, 618, 628, 682, 694, 719, 740, 745, 765, 779, 793, 798], "ζ = 1/2*": [41, 44, 90, 98, 107, 121, 123, 128, 132, 153, 166, 170, 179, 185, 195, 208, 209, 219, 226, 229, 242, 253, 257, 265, 273, 286, 288, 302, 310, 313, 331, 341, 383, 391, 406, 409, 415, 422, 429, 440, 441, 465, 472, 488, 506, 526, 533, 558, 620, 624, 639, 679, 692, 720, 734, 751, 761, 790, 792, 807], "ζ = 1": [66, 74, 89, 94, 95, 109, 119, 148, 166, 177, 177, 184, 185, 195, 197, 206, 213, 222, 231, 235, 238, 240, 249, 252, 282, 288, 289, 294, 302, 313, 314, 326, 385, 388, 407, 412, 418, 428, 434, 440, 444, 465, 483, 489, 503, 521, 538, 553, 627, 631, 655, 680, 687, 715, 731, 754, 759, 792, 800, 812]}, "(0, ζ, 0)": {"ζ = 0": [0, 0, 0, 96, 96, 114, 122, 127, 151, 156, 161, 169, 177, 183, 188, 191, 192, 209, 209, 224, 227, 249, 263, 278, 279, 290, 290, 311, 313, 323, 341, 343, 379, 394, 403, 406, 417, 424, 427, 444, 450, 470, 471, 482, 512, 524, 529, 566, 618, 619, 627, 628, 682, 725, 740, 756, 779, 793, 796, 803], "ζ = 1/2*": [49, 75, 87, 95, 104, 112, 120, 126, 142, 152, 166, 174, 181, 184, 199, 199, 208, 215, 223, 232, 234, 244, 263, 265, 279, 281, 289, 291, 308, 321, 332, 341, 381, 392, 402, 409, 420, 428, 429, 445, 446, 470, 474, 487, 508, 526, 533, 560, 622, 624, 633, 649, 687, 727, 732, 758, 771, 794, 798, 807], "ζ = 1": [66, 74, 89, 94, 95, 109, 119, 148, 166, 177, 177, 184, 185, 195, 197, 206, 213, 222, 231, 235, 238, 240, 249, 252, 282, 288, 289, 294, 302, 313, 314, 326, 385, 388, 407, 412, 418, 428, 434, 440, 444, 465, 483, 489, 503, 521, 538, 553, 627, 631, 655, 680, 687, 715, 731, 754, 759, 792, 800, 812]}, "(0, 0, ζ)": {"ζ = 0": [0, 0, 0, 96, 96, 114, 122, 128, 151, 155, 161, 169, 177, 183, 188, 191, 192, 209, 210, 219, 226, 249, 263, 278, 279, 289, 290, 310, 313, 323, 343, 343, 379, 394, 403, 406, 417, 424, 426, 449, 450, 454, 471, 481, 524, 529, 561, 590, 616, 618, 623, 628, 682, 719, 740, 740, 767, 779, 793, 798], "ζ = 1/4*": [35, 38, 89, 93, 103, 110, 125, 135, 144, 148, 151, 159, 169, 172, 180, 193, 200, 207, 218, 221, 227, 241, 265, 272, 284, 295, 299, 307, 308, 324, 334, 343, 384, 398, 401, 407, 409, 425, 425, 434, 451, 456, 472, 487, 523, 528, 569, 587, 616, 618, 623, 628, 686, 715, 719, 741, 772, 791, 794, 798], "ζ = 1/2": [63, 70, 93, 94, 111, 114, 118, 125, 145, 153, 164, 166, 173, 174, 180, 189, 198, 205, 208, 212, 222, 222, 270, 272, 287, 289, 309, 311, 316, 319, 332, 334, 394, 396, 404, 407, 412, 417, 431, 434, 450, 452, 476, 478, 524, 525, 578, 581, 615, 621, 622, 625, 696, 698, 724, 724, 789, 789, 797, 797]}}, "density_of_states": {"bin_width_cm-1": 50, "percent_of_modes": [1, 5, 10, 11, 10, 10, 7, 3, 11, 6, 4, 2, 6, 3, 4, 5, 2]}, "mean_frequency_cm-1": 374, "mean_frequency_by_element_cm-1": {"Ga": 256, "Mo": 218, "O": 465}, "debye_temperature_of_the_mean_frequency_K": 717, "widest_gap_cm-1": 31, "branch_groups": [{"branches": 32, "range_cm-1": [0, 348], "kinetic_energy_percent": {"Mo": 34, "O": 34, "Ga": 32}}, {"branches": 16, "range_cm-1": [379, 590], "kinetic_energy_percent": {"O": 88}}, {"branches": 12, "range_cm-1": [615, 816], "kinetic_energy_percent": {"O": 92}}], "zero_point_energy_meV_per_atom": 69.5, "vibrational_free_energy_meV_per_atom": {"50 K": 69, "100 K": 68, "200 K": 59, "298 K": 44, "600 K": -40, "1000 K": -206}, "vibrational_entropy_J_per_K_mol_atoms": {"50 K": 1.1, "100 K": 4.4, "200 K": 12.1, "298 K": 18.8, "600 K": 33.5, "1000 K": 45.6}, "isochoric_heat_capacity_J_per_K_mol_atoms": {"50 K": 2.6, "100 K": 7.5, "200 K": 14.7, "298 K": 18.7, "600 K": 22.9, "1000 K": 24.2}, "isochoric_specific_heat_at_298_K_J_per_g_K": 0.437, "mean_on_site_force_constant_N_per_m": {"Ga": 371, "Mo": 342, "O": 244}, "rms_displacement_along_one_axis_at_298_K_Å": {"Ga": 0.073, "Mo": 0.067, "O": 0.088}, "rms_displacement_along_one_axis_at_0_K_Å": {"Ga": 0.037, "Mo": 0.033, "O": 0.056}, "rms_displacement_by_axis_at_298_K_Å": {"Ga": {"a": 0.068, "b": 0.076, "c": 0.076}, "Mo": {"a": 0.067, "b": 0.069, "c": 0.066}, "O": {"a": 0.092, "b": 0.092, "c": 0.084}}}, "structure": {"cell": {"a": 10.967, "b": 9.061, "c": 5.73, "beta": 114.02}, "sites": [["Ga", "8f", 0.2029, 0.0814, 0.1859], ["Mo", "4e", 0, 0.4068, 0.25], ["Mo", "4e", 0, 0.7631, 0.25], ["O", "8f", 0.1081, 0.2515, 0.1519], ["O", "8f", 0.1114, 0.4129, 0.6647], ["O", "8f", 0.1476, 0.0665, 0.8333]], "relaxed_in": "r²SCAN+U (U = 2.7 eV on Mo)", "starting_structure": "a calculated one from the Alexandria database"}, "ground_state": {"method": "r²SCAN+U", "program": "dft", "energy_above_hull_meV_per_atom": 92, "magnetic_order": "antiferromagnetic"}, "notes_on_the_results": {"notes": ["The zone's boundary is listed only where a wave doubles the cell. The softest mode there has 48% of its kinetic energy on Mo, 34% on Ga and 18% on O.", "The forces are those of its calculated antiferromagnetic order at 0 K.", "The remaining notes are on the crystal's structure and ground state.", "The crystal lies 92 meV per atom above another structure of this formula, one from our own calculations in space group C2/m.", "In its magnetic order, a distortion strains the crystal by up to 0.8% and shifts atoms by up to 0.03 Å, which is averaged out in the structure that is given.", "A U works against bonds between atoms of Mo or W, and favours moments in their place. In this crystal, atoms of Mo or W have moments, and their polyhedra share edges or faces. Not all such neighbours really bond. But if these do, their moments, their couplings and the gap may be false, and a form with shorter bonds may be more stable. An oxide may also seem much more stable than it is: of 36 with such moments, the U lowered the energy above the hull in 28, and by over 100 meV per atom in 11."]}, "run_times": {"this_property": ["r²SCAN+U single point, 271 runs (spin-polarised): from 27 s (40 atoms, 48 k-points) to 2.8 min (80 atoms, 24 k-points) on 16 vCPUs (AMD EPYC), summing to 6.3 h.", "PBEsol+U single point, 2 runs (40 atoms, spin-polarised): 11 s (18 k-points) and 32 s (80 k-points) on 16 vCPUs (AMD EPYC).", "PBEsol+U relaxation (40 atoms, 18 k-points, spin-polarised, 5 steps): 26 s on 16 vCPUs (AMD EPYC).", "PBEsol+U single point with band energies, 2 runs (40 atoms, 80 k-points, spin-polarised): 58 s (bands at 30 k-points) and 85 s (bands at 93 k-points) on 16 vCPUs (AMD EPYC).", "PBEsol+U DFPT permittivity and Born charges with their ground state (40 atoms, 36 k-points, further k-points of its own for the field's response, spin-polarised): 6.2 min on 16 vCPUs (AMD EPYC).", "phonopy, phonon spectrum and thermal properties from given force constants (20 atoms): 9 s on 4 vCPUs (AMD EPYC).", "phonopy, phonon density of states from given force constants (20 atoms): 4 s on 4 vCPUs (AMD EPYC).", "phonopy, phonon dispersion from given force constants (20 atoms): 2 s on 4 vCPUs (AMD EPYC).", "Together these used 104 vCPU-hours."]}}